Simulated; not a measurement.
{"formula": "CuMnCrO4", "space_group": "Imma", "property": "surface energy and band edges", "of": {"face": "(0 1 1)", "termination": "half a plane of Mn, with Cu at 0.60 Å beneath it as cut"}, "method": {"name": "r²SCAN on a slab, with HSE06 for the band edges that are marked so", "program": "dft", "known_error": "Magnets with a gap are untested, and on ten faces of other crystals ionisation energies were on average 0.8 eV too low in r²SCAN and 0.4 eV off in HSE06, and up to 1.7 and 1.1 too low."}, "notes": ["The slab was started in the crystal's magnetic order, and no other was tried at the face.", "The band edges given are the crystal's own.", "The surface stress is rough: in our test on one face of a metal, it went from 0.8 to 1.9 N/m with the mesh and the thickness.", "The moments are sizes, for each element's outermost atoms, however deep those lie. Each is within a sphere whose radius is about 0.4 of its atom's shortest bond, so a change in that bond at the face changes the value by that alone.", "The cut leaves half of one plane on each side, and a face that ends in a whole plane can have very different values.", "The cut breaks 10.1 Mn–O (1.92 to 1.95 Å) and 6.7 Cu–O (1.99 Å) bonds per nm², for the two new faces together.", "In r²SCAN+U (U = 1.7 eV on Mn and 1 eV on Cr) the crystal is a metal. Here it's relaxed and cut without the U, which our slabs keep only for closed shells, or for magnets with a clear gap. The slab's d or f electrons may still have settled in other orbitals than the crystal's, which isn't checked directly.", "The slab's atoms weren't shaken in DFT, so any distortion that orders the orbitals at the face may have been missed. In our tests with a U on six faces whose ions have a choice of orbitals, shaking lowered two surface energies, by 12 and 23%.", "The slab is bare and stoichiometric. A learned potential (PET-OMat) chose its cut and starting positions, from which r²SCAN relaxed it, with its middle held. A reconstruction may have been missed.", "The remaining notes are on the crystal's structure and ground state.", "r²SCAN can choose the wrong magnetic order, or give one to a crystal that really has none."], "caution": "Some of these results are doubtful; see the notes after them.", "structure": {"cell": {"a": 5.866, "b": 5.826, "c": 8.266}, "sites": [["Cu", "4e", 0, 0.25, 0.6233], ["Mn", "4a", 0, 0, 0], ["Cr", "4c", 0.25, 0.25, 0.25], ["O", "8h", 0, 0.0227, 0.2312], ["O", "8i", 0.22, 0.25, 0.0096]], "relaxed_in": "r²SCAN", "starting_structure": "a calculated one from the Alexandria database", "slab": {"atoms": 140, "thickness_A": 23.8, "surface_cell": {"a": 5.87, "b": 10.11, "gamma": 90.0}}}, "values": {"surface_energy_J_per_m2": 1.37, "ionisation_energy_eV": 3.86, "electron_affinity_eV": 3.41, "ionisation_energy_hse06_eV": 3.52, "electron_affinity_hse06_eV": 2.57, "work_function_eV": 3.81, "gap_at_face_eV": 0.0, "tensile_surface_stress_averaged_over_directions_N_per_m": -1.0, "outer_atoms_move_out_from_slab_middle_A": {"Mn": -0.05}, "moment_within_spheres_of_topmost_atoms_μB": {"Mn": 3.77, "Cr": {"least": 1.99, "greatest": 2.35}}, "their_moment_within_spheres_in_the_crystal_μB": {"Mn": 2.69, "Cr": 2.36}}, "ground_state": {"method": "r²SCAN", "program": "dft", "energy_above_hull_meV_per_atom": 0, "magnetic_order": "antiferromagnetic"}, "notes_on_the_results": {"notes": ["The slab has next to no gap. That may be because its faces have states of their own, but also because its d or f electrons have filled other orbitals than in the crystal, so all its values are doubtful.", "HSE06 was run on a mesh that is coarse for a slab with no gap, so its band edges are less sure.", "HSE06 changes the step in potential across the face by 1.0 eV, far more than usual, so its band edges are less sure.", "Another cut of this face gives 1.44 J/m², as the mean of its two sides.", "The remaining notes are on the crystal's structure and ground state.", "In its magnetic order, a distortion shifts atoms by up to 0.02 Å, which is averaged out in the structure that is given.", "Without a U, the gap in r²SCAN of a compound with moments on an open d shell can be several times too narrow."]}, "run_times": {"this_property": ["The learned potential PET-OMat, first guess at the structure, which DFT may not use (28 atoms): 13 s on 4 vCPUs (AMD EPYC).", "The learned potential PET-OMat, screening and relaxations of candidate slabs, 4 runs: from 1.7 min (at most 96 atoms, 1 face) to 13 min (at most 194 atoms, 6 faces) on 16 vCPUs (AMD EPYC), summing to 23 min.", "r²SCAN single point, 27 runs (spin-polarised): from 26 s (28 atoms, 5×5×5 k-mesh) to 20 min (84 atoms, 60 k-points, cell with vacuum) on 16 vCPUs, summing to 2.7 h.", "r²SCAN single point, 5 runs (140 atoms, spin-polarised, cell with vacuum): from 13 min (60 k-points) to 28 min (49 k-points) on 32 vCPUs (Intel Xeon), summing to 1.7 h.", "r²SCAN relaxation in a fixed cell, 14 runs (spin-polarised, cell with vacuum): from 65 s (56 atoms, 16 k-points, 7 steps) to 16 min (84 atoms, 49 k-points, 5 steps) on 16 vCPUs, summing to 99 min.", "r²SCAN relaxation in a fixed cell, 3 runs (140 atoms, spin-polarised, cell with vacuum): from 15 min (28 k-points, 7 steps) to 19 min (25 k-points, 6 steps) on 32 vCPUs (Intel Xeon), summing to 49 min.", "HSE06 single point with band energies (28 atoms, 24 k-points, bands at 2 k-points, spin-polarised): 94 s on 16 vCPUs (Intel Xeon).", "PBEsol+U single point (28 atoms, 8 k-points, spin-polarised): 12 s on 4 vCPUs (Intel Xeon).", "HSE06 single point, 5 runs (spin-polarised): from 66 s (28 atoms, 24 k-points) to 38 min (84 atoms, 8 k-points, cell with vacuum) on 16 vCPUs, summing to 92 min.", "HSE06 single point (84 atoms, 8 k-points, spin-polarised, cell with vacuum): 20 min on 32 vCPUs (Intel Xeon).", "r²SCAN single point with band energies (28 atoms, 24 k-points, bands at 1 k-point, spin-polarised): 29 s on 4 vCPUs (Intel Xeon).", "r²SCAN single point with band energies, 4 runs (spin-polarised): from 13 s (28 atoms, 64 k-points, bands at 1 k-point) to 65 min (140 atoms, 16 k-points, bands at 20 k-points, cell with vacuum) on 16 vCPUs, summing to 84 min.", "r²SCAN single point with band energies, 2 runs (140 atoms, 60 k-points, bands at 22 k-points, spin-polarised, cell with vacuum): 27 to 33 min each on 32 vCPUs (Intel Xeon).", "HSE06 single point, unfinished (56 atoms, 16 k-points, spin-polarised, cell with vacuum): 5.0 h on 16 vCPUs (Intel Xeon).", "Together these used 326 vCPU-hours.", "These runs were for 6 cuts of its faces together."]}}